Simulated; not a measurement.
{"formula": "ScPd2ZnAl2", "space_group": "P-3m1", "property": "Bader charges", "method": {"name": "r²SCAN, with Bader's analysis of the density", "program": "our DFT code", "known_error": "In our tests on over 100 crystals, our DFT code's and VASP's mean charges of an element differed by 0.01 e in the median, and by about 0.3 e at most, in perchlorates, where our DFT code's match a calculation with all the electrons."}, "notes": ["A Bader charge is not an oxidation state: in a salt it's usually smaller, and in an alloy it also counts how the atoms share the space.", "Our own script averages the atoms' charges, and gives any maximum of the density on a bond between two like atoms of a non-metal or metalloid to those atoms.", "Electrons between the atoms, as in an electride, count as an atom's unless the density has a maximum there."], "structure": {"cell": {"a": 4.348, "c": 5.848}, "sites": [["Sc", "1a", 0, 0, 0], ["Pd", "2d", "1/3", "2/3", 0.2648], ["Zn", "1b", 0, 0, 0.5], ["Al", "2d", "1/3", "2/3", 0.7109]], "relaxed_in": "r²SCAN", "starting_structure": "a calculated one from the Alexandria database"}, "values": {"mean_charges_e": {"Sc": 1.59, "Pd": -2.2, "Zn": -0.07, "Al": 1.44}, "mean_basin_volumes_Å3": {"Sc": 11.1, "Pd": 26.0, "Zn": 14.4, "Al": 9.2}}, "ground_state": {"method": "r²SCAN", "program": "our DFT code", "energy_above_hull_meV_per_atom": 94, "magnetic_order": "none"}, "run_times": {"this_property": ["Our DFT code, r²SCAN single point with Bader charges (6 atoms, 972 k-points): 26 s on 4 vCPUs (Intel Xeon)."]}}